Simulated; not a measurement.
{"formula": "Co3GaAl2", "space_group": "P4/mmm", "property": "Raman spectrum", "method": {"name": "harmonic modes at Γ, from force constants by displacements in r²SCAN", "program": "The DFT code, with our own scripts for the modes and their symmetries", "known_error": "In our tests on 8 metals, half of 23 measured Raman lines were met within 2.1%, but three were 13 to 15% off."}, "notes": ["The lines' areas aren't calculated.", "The magnetic order has less symmetry than the atoms, and the modes are averaged over its domains, so any splitting that it causes is left out.", "Scattering by magnons is left out.", "The k-points can move a metal's low modes far: in our tests a denser mesh raised one by half in one metal, and made a large imaginary one real in another.", "The remaining notes are on the crystal's structure and ground state.", "r²SCAN can give a metal moments that are too large, or that the real one lacks, and can choose the wrong order."], "caution": "Some of these results are doubtful; see the notes after them.", "values": {"lines_allowed_by_symmetry": 4, "strongest_line_cm-1": null, "strongest_line_percent_of_area": null, "strongest_line_efficiency_1e-9_per_cm_per_sr": null, "total_efficiency_1e-9_per_cm_per_sr": null, "lines": [{"frequency_cm-1": 166, "symmetry": "Eg", "kinetic_energy_and_motion": "Co 85%"}, {"frequency_cm-1": 226, "symmetry": "A1g", "kinetic_energy_and_motion": "Co 94%"}, {"frequency_cm-1": 310, "symmetry": "Eg", "kinetic_energy_and_motion": "Al 85%"}, {"frequency_cm-1": 416, "symmetry": "A1g", "kinetic_energy_and_motion": "Al 94%"}], "optical_modes_by_where_symmetry_allows_them": {"Raman": "2A1g + 2Eg", "infrared": "3A2u + 3Eu"}}, "structure": {"cell": {"a": 2.858, "c": 8.432}, "sites": [["Co", "1a", 0, 0, 0], ["Co", "2g", 0, 0, 0.3333], ["Ga", "1d", 0.5, 0.5, 0.5], ["Al", "2h", 0.5, 0.5, 0.1656]], "relaxed_in": "r²SCAN", "starting_structure": "a calculated one from the Alexandria database"}, "ground_state": {"method": "r²SCAN", "program": "dft", "energy_above_hull_meV_per_atom": 0, "magnetic_order": "antiferromagnetic"}, "notes_on_the_results": {"notes": ["In r²SCAN the crystal has no gap, so any laser would be in resonance.", "A separate calculation of its harmonic spectrum, by frozen waves, found no imaginary mode at its own wavevectors.", "The remaining notes are on the crystal's structure and ground state.", "In its magnetic order, a distortion strains the crystal by up to 1.6%, which is averaged out in the structure that is given."]}, "run_times": {"this_property": ["r²SCAN finite-difference Γ-point phonons with their ground state (12 atoms, 648 k-points, spin-polarised): 15 min on 16 vCPUs (AMD EPYC)."]}}